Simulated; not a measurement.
{"formula": "LiVMoF6", "space_group": "P-31c", "property": "magnetocrystalline anisotropy and orbital moments", "method": {"name": "r²SCAN with spin–orbit coupling, in the projected form, by second variation, without the spins' canting", "program": "dft", "known_error": "On insulators with first-row d³ or high-spin d⁵ ions in our tests, it missed the measured anisotropy by up to 0.35 meV per magnetic atom. On eight of those in the DFT code, second variation missed by up to 0.13 meV, which was half of that crystal's measured value, and gave the wrong sign for one with a tiny anisotropy. r²SCAN has no unique form for spins that can tilt. On 60 random magnets with small cells, in the DFT code but with older PAW data and coarser k-meshes, the spin–orbit part in its multicollinear form, which we trust less, differed from the projected form's by a median of 21%, and had the other sign for 6."}, "notes": ["With 4d and 5d ions we have set three insulators against measurements, whose sizes are uncertain by a factor of two or three. For SrRu₂O₆ and NaOsO₃ r²SCAN gave the measured easy axis, but a smaller size, by up to about five times, or fifteen with canting left out. For (NH₄)₂ReF₆, with rubidium standing in for its ammonium, it gave about twice the size that a powder's susceptibility suggests, and the other sign.", "The anisotropy is for 0 K, and includes the dipolar energy. We haven't tested the orbital moments against measurements.", "The remaining notes are on the crystal's structure and ground state.", "The gap in r²SCAN+U may be too narrow, but a U on Mo or W can also open a gap in a crystal that is really a metal.", "r²SCAN+U can choose the wrong magnetic order, or give one to a crystal that really has none."], "caution": "Some of these results are doubtful; see the notes after them.", "values": {"anisotropy_constant_MJ_per_m3": 0.12, "anisotropy_energy_meV_per_magnetic_atom": 0.039, "easy_axis": "c", "direction_is_clear_of_the_known_error": false, "spin_magnetisation_T": 0.67, "orbital_moments_μB": {"spins along c": {"V": -0.025, "Mo": -0.072}, "spins along [1 −1 0]": {"V": -0.024, "Mo": -0.071}}}, "structure": {"cell": {"a": 5.13, "c": 9.206}, "sites": [["Li", "2c", "1/3", "2/3", 0.25], ["V", "2d", "2/3", "1/3", 0.25], ["Mo", "2b", 0, 0, 0], ["F", "12i", 0.0101, 0.3375, 0.1292]], "relaxed_in": "r²SCAN+U (U = 1 eV on V and 2.7 eV on Mo)", "starting_structure": "a calculated one from the Alexandria database"}, "ground_state": {"method": "r²SCAN+U", "program": "dft", "energy_above_hull_meV_per_atom": 3, "magnetic_order": "ferromagnetic"}, "notes_on_the_results": {"notes": ["Spin–orbit coupling is added to the collinear state by second variation. In r²SCAN the spin moments within atomic spheres are V 2.26, Mo 1.79, F 0.04 μB. This calculation leaves out the U, so its moments and gap differ from the ground state's. The magnetic atoms are taken to be those of V and Mo. Without spin–orbit coupling, and on a rough k-mesh, the gap is about 1.6 eV.", "The easy axis comes out as c. Spins at right angles to it, along [1 −1 0], cost 0.0394 meV per magnetic atom more, so K = 0.120 MJ/m³. K is less than semilocal functionals usually miss by in an insulator, so which direction is easier isn't settled.", "In meV per magnetic atom, the energy along [1 −1 0] less that along c is made of +0.0373 from spin–orbit coupling in second variation and +0.0021 from the dipolar fields between the atoms (without a sample's shape). Half the change in each element's spin–orbit energy is Li +0.0000, V +0.0022, Mo +0.0354, F −0.0001. That splits what two elements cause together equally between them, and would add up to the first part if second order were exact.", "Orbital moments are means over a site's atoms, projected on orthogonalised (Löwdin) atomic orbitals, in second variation, and positive where parallel to the atom's spin.", "The anisotropy field 2|K|/M would be 0.45 T and the hardness 0.58, but no field, magnetic hardness or energy product is given as a value, since K's sign isn't settled.", "The dipolar part is summed over the spin density of the run without spin–orbit coupling. It leaves out each atom's field on itself, taking an atom to be all the points that lie nearest to it. With touching spheres as the atoms, it would be +0.0044 meV per magnetic atom, in place of +0.0021.", "In its projected form, r²SCAN sees the spin density only along the direction that is being tested, so a tilt of the spins away from that direction has no exchange field. Symmetry lets the spins cant when they lie along some of these directions. The projected form leaves out the energy of that canting, which can exceed the whole anisotropy, and reverse its sign. Second variation in the multicollinear form, which includes canting but can also give an ion a false anisotropy, above all one of spin ½, comes out unstable, so the collinear order may be no minimum.", "The finest k-mesh has 384 points, with a smearing of 0.05 eV. The directions are compared by their free energies at that smearing. The PAW data and the cutoff, of 627 eV, are the defaults of the DFT code.", "The remaining notes are on the crystal's structure and ground state.", "The lowest calculated mixture of competing phases rests on the fitted energy of Mo, with which that metal's compounds are usually off by 0.1 eV for each of its atoms, and seldom by over 0.3. Alloys and other metal-rich compounds of Mo are left out in r²SCAN+U, and one of them might lower the mixture."]}, "run_times": {"this_property": ["r²SCAN single point (18 atoms, 48 k-points, spin-polarised): 15 s on 4 vCPUs (Intel Xeon).", "NumPy and SciPy, dipolar sum over the spin density: 17 s on 4 vCPUs (Intel Xeon).", "r²SCAN single point with force-theorem magnetic anisotropy, continued from the converged state, 2 runs (18 atoms, 48 k-points, 384-point k-mesh for the non-self-consistent bands, spin-polarised): 1.9 to 2.7 min each on 4 vCPUs (Intel Xeon).", "Together these used 20 vCPU-minutes."]}}